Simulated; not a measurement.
{"formula": "SrLaFe2O6", "space_group": "R32", "property": "relaxed structure and formation energy", "method": {"name": "r²SCAN+U (U = 2.5 eV on Fe)", "program": "dft", "known_error": "On oxides and halides with a U in our tests, it missed measured formation enthalpies by 0.03 eV per atom and volumes by 1% on average. Its competing phases and elements may have used any of our builds. Put on one zero, their energies agreed within 0.13 meV per atom in nine of ten, but about one magnetic run in fifty ended in another state."}, "notes": ["A learned potential took the relaxation's first steps, and DFT finished it. No distortion of lower symmetry was looked for, except any that an order of spins or orbitals brings, so the crystal may be unstable against one.", "The hull is built from a list of measured and predicted phases of these elements, in the same method. Most of those were relaxed by a learned potential and then loosely by DFT, which in a few left the potential's cell as it was.", "The energies of the metals with a U, and of O₂, F₂ and Cl₂, each have a shift that is fitted to measured formation enthalpies.", "The states at the Fermi level are averaged over about 0.1 eV.", "A label such as O1 counts that element's sites, in the structure's order.", "The formation energy is relative to fcc Sr (ferromagnetic in r²SCAN, unlike the real metal; the moments lower that metal by about 8 meV per Sr atom), double hcp La, Fe's fitted energy and O₂'s fitted energy.", "The relaxed crystal is itself among the listed phases, one from the Materials Project.", "r²SCAN+U can choose the wrong magnetic order, or give one to a crystal that really has none."], "caution": "Some of these results are doubtful; see the notes after them.", "structure": {"cell": {"a": 5.524, "c": 13.387}, "sites": [["Sr", "3a", 0, 0, 0], ["La", "3b", 0, 0, 0.5], ["Fe", "6c", 0, 0, 0.2501], ["O", "9d", 0.4613, 0, 0], ["O", "9e", 0.5516, 0, 0.5]], "relaxed_in": "r²SCAN+U (U = 2.5 eV on Fe)", "before_relaxation": {"source": "a calculated one from the Materials Project", "space_group": "R32", "cell": {"a": 5.586, "c": 13.512}, "sites": [["Sr", "3a", 0, 0, 0], ["La", "3b", 0, 0, 0.5], ["Fe", "6c", 0, 0, 0.2502], ["O", "9d", 0.4566, 0, 0], ["O", "9e", 0.5605, 0, 0.5]]}}, "values": {"formation_energy_eV_per_atom": -2.534, "energy_above_hull_meV_per_atom": 13, "band_gap_eV": 0.0, "states_at_fermi_level_per_eV_per_atom": 0.1, "unenhanced_sommerfeld_coefficient_mJ_per_K2_per_mol_of_atoms": 0.25, "density_g_per_cm3": 6.11, "volume_Å3_per_atom": 11.79, "magnetic_order": "ferromagnetic", "kind_of_order_is_decided_in_this_method": true, "net_moment_μB_per_formula_unit": 9.0, "dimensions_of_bonding": 3, "is_polar": false, "nearest_neighbours_Å": {"Fe–O": 1.96, "La–O": 2.48, "Sr–O": 2.55}, "neighbours": {"Sr": "12 O (3 at 2.55, 6 at 2.76 and 3 at 2.98 Å) [SrO₁₂ cuboctahedron]", "La": "12 O (3 at 2.48, 6 at 2.75 and 3 at 3.05 Å) [LaO₁₂ cuboctahedron]", "Fe": "6 O (3 at 1.96 and 3 at 1.97 Å) [FeO₆ octahedron]", "O1": "2 Fe at 1.96 Å (167° apart), 2 Sr at 2.55 and 2.98 Å and 2 La at 2.75 Å", "O2": "2 Fe at 1.97 Å (163° apart), 2 La at 2.48 and 3.05 Å and 2 Sr at 2.76 Å"}, "shortest_distances_of_other_pairs_Å": {"La–Fe": 3.34, "Sr–Fe": 3.35, "Fe–Fe": 3.89, "Sr–La": 3.89}, "lowest_mixture_of_other_formulas": [{"formula": "Sr3LaFe4O12", "space_group": "Im-3m", "share_of_atoms": 0.667, "formation_energy_eV_per_atom": -2.396, "structure_is_by_analogy": true}, {"formula": "LaFeO3", "space_group": "Pnma", "share_of_atoms": 0.333, "formation_energy_eV_per_atom": -2.848, "structure_is_from": "the Materials Project"}], "energy_above_that_mixture_meV_per_atom": 13}, "notes_on_the_results": {"notes": ["Through its 12 O, Sr shares faces with 6 La and 8 Fe, and corners with 12 Sr. Through its 12 O, La shares faces with 6 Sr and 8 Fe, and corners with 12 La. Through its 6 O, Fe shares faces with 4 Sr and 4 La, and corners with 6 Fe (Fe–O–Fe 163 to 167°).", "Another structure of this formula, one built by analogy with a form of CaLaFe₂O₆, in space group P2_1/m, lies 6 meV per atom below the crystal. That structure has a formation energy of −2.539 eV per atom and 11.8 Å³ per atom, and is listed with 20 atoms in its primitive cell. On its own mesh of k-points, that structure's gap is zero in r²SCAN+U (a full calculation may find another magnetic order, and a gap that differs by about 1 eV).", "The Fe ions lie on a symmetry axis and, by a rough count from the net moment, may have their d level partly filled, and no run started from a Jahn–Teller distortion that alternates from ion to ion. So r²SCAN+U could have missed a gap that needs such a distortion, or an order of the orbitals or charges.", "Occupations of the d shells' natural orbitals, out of 1 for each spin, with U = 2.5 eV on Fe: Fe, majority 1.00 × 3, 0.93 × 2 and minority 0.27 × 2, 0.13 × 3.", "The electrons with a U may settle in several states, and this is the lowest that a search found in this cell.", "Its electrons could fill whole bands, but these overlap the next by at least 1.54 eV.", "The crystal comes out as a metal with its U, which suits insulators: a U favours moments, and an order of charges or orbitals that would open a gap can be missed."]}, "run_times": {"relaxation_and_ground_state": ["r²SCAN+U single point, 12 runs: from 9 s (10 atoms, 50 k-points, spin-polarised, light settings) to 28 s (20 atoms, 36 k-points, spin-polarised) on 4 vCPUs (AMD EPYC), summing to 3.4 min.", "r²SCAN+U single point, 8 runs (spin-polarised): from 11 s (10 atoms, 9×9×9 k-mesh) to 48 s (20 atoms, 392 k-points) on 16 vCPUs (AMD EPYC), summing to 2.7 min.", "r²SCAN+U search for the lowest filling of the orbitals, 3 runs (spin-polarised, light settings): from 10 s (10 atoms, 3×3×3 k-mesh) to 85 s (20 atoms, 12 k-points) on 4 vCPUs (AMD EPYC), summing to 2.1 min.", "r²SCAN+U relaxation, 14 runs (spin-polarised): from 19 s (10 atoms, 7×7×7 k-mesh, 6 steps) to 96 s (20 atoms, 378 k-points, 4 steps) on 16 vCPUs (AMD EPYC), summing to 15 min.", "r²SCAN+U single point with band energies, 2 runs (10 atoms, 784 k-points, spin-polarised): 14 s (bands at 8 k-points) and 27 s (bands at 189 k-points) on 16 vCPUs (AMD EPYC).", "Together these used 5.2 vCPU-hours."]}}